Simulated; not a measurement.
{"formula": "AgCuZnSnTe4", "space_group": "I-4", "property": "point defect", "of": {"defect": "Zn vacancy"}, "method": {"name": "r²SCAN+rVV10 supercell at one k-point, searched from several starting structures in PBEsol, corrected for its size, and set against HSE06's band edges", "program": "VASP 6.6.1, with our DFT code for the band edges and the permittivity, and pydefect 0.10.1 for the correction", "known_error": "This sort of defect wasn't checked systematically, but donors' levels deeper than 0.1 eV were 0.4 eV from measured ones on average, and anion vacancies' 0.6 eV; formation energies were 0.5 eV off for Schottky and Frenkel pairs, nearly all in halides, and a like calculation of neutral oxygen vacancies was 0.8 eV off; those tests had no host whose gap r²SCAN closes."}, "notes": ["Charges from +2 to −2 were calculated, in a supercell of 48 atoms whose images lie 11.6 Å apart. There, at one mean-value k-point, away from Γ, VASP relaxed 17 defect structures with PBEsol, and then, with r²SCAN+rVV10, the best at each charge that the defect held. A relaxation stops, often at its first step in the second functional, once it is predicted to gain under 4 meV more in the first or 8 meV in the second, and that gain is counted. One that runs out of steps may have up to 50 meV left. The size correction (after Kumagai and Oba) uses a static permittivity of 10.8 to 11.4 by axis, from our DFT code's perturbation theory with r²SCAN. That functional gives this crystal next to no gap, so the permittivity is a rough one, from a coarse k-mesh that avoids the points of high symmetry, and with the response to a field in HSE06.", "At a charge of 0 or above, the vacancy's holes can bond the anions around it in many ways. So further starting structures brought those anions together, or moved one towards the empty site. The most promising new structures, if any, were also relaxed in r²SCAN+rVV10, and count where it finds them clearly lower. A still lower one isn't ruled out.", "The remaining notes are on the crystal's structure and ground state.", "r²SCAN+rVV10 puts Cu's and Ag's filled d levels too high, so such a compound's gap is typically 0.6 to 1.1 eV too narrow, and can close."], "caution": "Some of these results are doubtful; see the notes after them.", "structure": {"cell": {"a": 6.198, "c": 12.423}, "sites": [["Ag", "2a", 0, 0, 0], ["Cu", "2b", 0, 0, 0.5], ["Zn", "2c", 0, 0.5, 0.25], ["Sn", "2d", 0, 0.5, 0.75], ["Te", "8g", 0.2263, 0.2468, 0.3807]], "relaxed_in": "r²SCAN+rVV10", "starting_structure": "a calculated one from the Open Quantum Materials Database"}, "values": {"host_band_gap_eV": 0.44, "stable_charges": [0, -1, -2], "further_charges_may_be_stable": true, "transition_levels": [{"charges": "0/-1", "above_valence_band_eV": null, "below_conduction_band_eV": null}, {"charges": "-1/-2", "above_valence_band_eV": 0.12, "below_conduction_band_eV": 0.32}], "formation_energy_with_fermi_level_at_valence_band_top_eV": {"0": null, "-1": 1.17, "-2": 1.29}, "formation_energy_with_fermi_level_in_mid_gap_eV": 0.85, "growth_for_these_energies": {"favours_the_defect": "most", "chemical_potentials_from_elements_at_0_K_eV": {"Zn": -1.07}, "in_equilibrium_with": ["the phases into which the crystal would decompose, in its place", "elemental Te", "solid ZnTe from the Materials Project"]}, "unpaired_electrons": {"-1": 1, "-2": 0}}, "ground_state": {"method": "r²SCAN+rVV10", "program": "our DFT code", "energy_above_hull_meV_per_atom": 26, "magnetic_order": "none"}, "notes_on_the_results": {"notes": ["Aligned by the mean electrostatic potential, HSE06's valence-band top lies 0.34 eV below r²SCAN+rVV10's, and its conduction-band bottom 0.12 eV above r²SCAN+rVV10's, whose bands overlap by 0.03 eV with the supercell's settings. Since its bands meet or nearly do, r²SCAN+rVV10's edges needn't be the same states as HSE06's, so whatever rests on them is rough. Spin–orbit coupling is left out, and may narrow that gap by up to a few tenths of an eV. Unless it is said below, a deep level stays put while those edges move, so its depth changes by that edge's shift.", "The level (0/−1) isn't given: a further hole may well be held like the one before it, but this method can't show how deeply. It isn't known whether the defect can turn positive. At a charge of −1 the hole has a wide orbital made of the band's own states, so that hole's energy is counted from the valence-band top, and moves with it from r²SCAN to HSE06.", "At a charge of −2, its 4 nearest Te (at first 2.66 Å away) move about 0.15 Å inwards. At a charge of −1, with one unpaired electron, its 4 nearest Te (at first 2.66 Å away) move about 0.15 Å inwards.", "These energies put the crystal 26 meV per atom above its competing phases of other formulas, which is within the functional's error, so it is taken as level with them, which narrows the chemical potentials' range or fixes them.", "These further numbers aren't settled. By r²SCAN+rVV10's own states, at +2, +1, 0, −1 and −2, (0/−1) lies 0.17 eV inside the valence band. A carrier in a wide orbital is counted from its band edge there, and moves with it from r²SCAN to HSE06. The energy of so spread a hole depends on the cell. At its one k-point, the perfect crystal's highest filled level lies 0.35 eV below the valence-band top.", "With the Fermi level at the conduction-band bottom, Cu on Zn's site and a distant vacancy of Cu together cost 0.5 eV less, so there this vacancy may turn into such a pair.", "These numbers aren't settled, and are only for information. With the Fermi level at the valence-band top, the formation energy came out at 1.11 eV or less at a charge of 0. A bound isn't a run's energy, but that of the next charge with a weakly bound carrier added.", "With the Fermi level at the valence-band top, the formation energy is 3.06 eV at a charge of +2 and 2.24 eV at +1. By these runs those charges are never stable, and in a larger cell the defect may not keep them."]}, "run_times": {"this_property": ["Our DFT code, r²SCAN single point, 2 runs (8 atoms): 9 s (36 k-points) and 49 s (432 k-points) on 4 vCPUs (Intel Xeon).", "Our DFT code, r²SCAN single point with band energies, 3 runs (8 atoms): from 30 s (75 k-points, bands at 4 k-points) to 54 s (200 k-points, bands at 143 k-points) on 4 vCPUs, summing to 1.9 min.", "Our DFT code, r²SCAN single point with band energies (8 atoms, 200 k-points, bands at 476 k-points): 4 s on one H100 GPU.", "Our DFT code, HSE06 single point with band energies, 2 runs (8 atoms, 75 k-points): 65 s (bands at 3 k-points) and 1.9 min (bands at 2 k-points) on 16 vCPUs (AMD EPYC).", "Our DFT code, HSE06 single point (8 atoms, 75 k-points): 60 s on 16 vCPUs (Intel Xeon 6975P-C).", "Our DFT code, r²SCAN DFPT permittivity and Born charges with their ground state, stopped by an error (8 atoms, 32 k-points): 11 s on 16 vCPUs (AMD EPYC).", "Our DFT code, HSE06 DFPT permittivity and Born charges with their ground state (8 atoms, 32 k-points): 26 min on 16 vCPUs (Intel Xeon 6975P-C).", "Our DFT code, r²SCAN DFPT Γ-point phonons with their ground state (8 atoms, 32 k-points): 63 min on 4 vCPUs (Intel Xeon 6975P-C).", "pydefect, finite-size charge corrections, 14 runs: 2 to 4 s each on 4 vCPUs, summing to 36 s.", "Its runs, timed or not, include those on the perfect crystal, and any on an element, but not those behind its hull of competing phases."]}}